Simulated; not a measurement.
{"formula": "Y3Ir3In2Sn", "space_group": "Amm2", "property": "Mössbauer parameters", "of": {"nucleus": "193Ir"}, "method": {"name": "r²SCAN", "program": "dft", "known_error": "These runs use's own PAW data, which differ from the ground state's."}, "notes": ["Spin–orbit coupling is left out, which can move the gradients at and beside Ir, In and Sn. In our tests it moved some heavy elements' by next to nothing, and Bi's in Bi₂Se₃ by over half."], "values": {"sites": {"Ir1": {"isomer_shift_mm_per_s": 0.4, "quadrupole_splitting_mm_per_s": 2.34, "Vzz_1e21_V_per_m2": 15.2, "asymmetry": 0.01, "Vzz_axis": "along a"}, "Ir2": {"isomer_shift_mm_per_s": 1.19, "quadrupole_splitting_mm_per_s": 4.7, "Vzz_1e21_V_per_m2": 30.0, "asymmetry": 0.3, "Vzz_axis": "along a"}}, "mean_isomer_shift_mm_per_s": 0.93}, "structure": {"cell": {"a": 3.949, "b": 12.977, "c": 7.448}, "sites": [["Y", "2a", 0, 0, 0], ["Y", "4d", 0, 0.2032, 0.3907], ["Ir", "2a", 0, 0, 0.5863], ["Ir", "4e", 0.5, 0.1653, 0.0981], ["In", "4e", 0.5, 0.1283, 0.7234], ["Sn", "2b", 0.5, 0, 0.3382]], "relaxed_in": "r²SCAN", "starting_structure": "a calculated one from the Open Quantum Materials Database"}, "ground_state": {"method": "r²SCAN", "program": "dft", "energy_above_hull_meV_per_atom": 2, "magnetic_order": "none"}, "notes_on_the_results": {"notes": ["The parameters are for atoms at rest. Velocities are for the γ ray of 73 keV. The splitting has the sign of eQVzz, for the ground level's tabulated quadrupole moment Q of +751 mb (Stone, IAEA, INDC(NDS)-0833, 2021). A site's number counts its element's sites in the structure's order.", "By Löwdin's projections in the DFT code, Ir1's d orbitals hold 8.21 electrons, and dxy + dx²−y² − (dxz + dyz)/2 − dz² is +0.07, with z along the axis of Vzz; Ir2's d orbitals hold 8.24 electrons, and dxy + dx²−y² − (dxz + dyz)/2 − dz² is −0.05, with z along the axis of Vzz. These counts move charge from anions to cations, so they compare only between sites with like neighbours, and to about 0.03 electron. A positive imbalance makes Vzz more positive, but uneven p orbitals, which aren't counted, often outweigh it.", "The isomer shift is against Ir metal, from the density at the nucleus by a straight line that is fitted to the measured shifts of 7 sites. So few sites make the known error itself unsure, and five of them are complex ions, which we calculated in salts of our own choice."]}, "run_times": {"this_property": ["r²SCAN single point with electric field gradients (9 atoms, 2,112 k-points): 7.0 min on 4 vCPUs (Intel Xeon).", "r²SCAN single point with electric field gradients on a coarser k-mesh as a check (9 atoms, 1,040 k-points): 1.7 min on 4 vCPUs (Intel Xeon).", "r²SCAN single point (9 atoms, 480 k-points): 47 s on 4 vCPUs (AMD EPYC).", "Together these used 38 vCPU-minutes."]}}